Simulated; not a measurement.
{"material": "HfGe₂ on GaSb(110)", "family": "semiconductors under one contact", "design": {"semiconductor": "GaSb", "face": "(110)", "contact": "HfGe2"}, "name": "HfGe₂ on GaSb(110)", "semiconductor": "GaSb", "semiconductor_face": "(110)", "contact": "HfGe2", "contact_structure": "C49", "contact_space_group": "Cmcm", "spin": "none, so any magnetic order is left out", "terminating_element": null, "segregated_element": null, "method": "Periodic cells of alternating semiconductor and contact, each with two interfaces and its own orientation of the contact, which takes the strain. The learned potential PET-MAD chose each cell's endings and arrangement. Our DFT code then relaxed all but the semiconductor's middle in r²SCAN (PAW, 480 eV). A barrier joins r²SCAN's Fermi level to the bulk's HSE06 band edges through the electrostatic potential in that middle, with spin–orbit coupling in the valence edge. It and the interface energy are means of the cell's two interfaces. The interface energy is against the bulk semiconductor and the strained contact, whose strain energy is the learned potential's, at the chemical potentials given, which are in the middle of any range that is left free, and against the pure element for any added atoms. That with no reservoir has each cell at the potentials that favour it least, of those that the two crystals allow. A relaxation has settled once its forces are under 0.12 eV/Å and the next step promises under 0.03 eV, or once they are under 0.35 eV/Å and two steps have gained under 0.03 eV.", "check_against_measurements": {"summary": "The calculated electron barriers were compared with 84 published values, for cleanly laid metals and a few silicides on 16 semiconductors, and their difference between two semiconductors under one contact was 0.42 eV off (root mean square), or 0.38 eV without two partly finished cases. Diamond, SiC, GaN and ZnO were then set aside, as their barriers had been 0.6 to 1.2 eV off in separate checks of changing the contact, and on the other eleven it was 0.30 eV off, against 0.58 eV for predicting none, with barriers that were 0.16 eV too low on average, and nearly 0.4 eV on ZnS, ZnTe and CdTe. The difference between two contacts on one III–V crystal was worse than predicting none, and so was that between two nitrides or other such compounds on Si or Ge. On Ge, counting a later comparison, six of the seven contacts that were calculated under 0.35 eV measure 0.49 to 0.60. The ordered alloys, InAs, GaSb, AlSb, AlP, BP, BAs, BeTe, CdSe, the polar faces of CdS, compound contacts on any of these but Si and Ge, hole barriers, interface energies and the effect of changing the face are unchecked.", "properties": {"electron barrier": {"bar": "missed, with an error in a change of 0.42 eV, against a bar of 0.40 and 1.50 for predicting no change, once two partly finished cases are counted", "least_change_taken_as_resolved": "0.45 eV"}}, "failed": {"a barrier's change between two contacts on one III–V crystal": "an error in a change of 0.22 eV, against a bar of 0.40 and 0.17 for predicting no change", "a barrier's change between two nitrides or other such compounds on Si or Ge": "an error in a change of 0.36 eV, against a bar of 0.40 and 0.26 for predicting no change"}}, "notes": ["every interface is clean and at 0 K; the search lets the outer 3 to 4 Å of each crystal mix, which for a reactive metal can take up most or all of the contact, as that may be only 11 Å thick", "the search is short and can miss the lowest arrangement, and the barriers have no image lowering or band bending", "the k-mesh is shifted to leave out the zone's centre, so states at a band's very edge aren't sampled; a negative barrier means that the Fermi level lies in the band, and its size is rough", "VASP supplied the band edges' small steps from the k-mesh to the true extrema, and the spin–orbit shift"], "electron_barrier_eV": 0.36, "hole_barrier_eV": 0.17, "hse06_band_gap_eV": 0.54, "interface_energy_J_per_m2": 0.62, "interface_energy_with_no_reservoir_J_per_m2": 1.07, "values_are": "means over the cells", "cells_without_a_result": 0, "barrier_standard_error_eV": 0.1, "barrier_standard_error_is": "from the 0.14 eV by which such a contact's cells usually scatter", "chemical_potentials_against_the_elements_eV": {"Ga": -0.23, "Sb": -0.23, "Hf": -0.72, "Ge": -0.36}, "cells": [{"contact_face": "(010)", "contact_strains_percent": [-0.9, -5.5], "area_angstrom2": 79.8, "formula": "Ga39Ge35Hf24Sb39", "electron_barrier_eV": 0.34, "hole_barrier_eV": 0.19, "interface_energy_J_per_m2": 0.64, "k_mesh": [4, 4, 1], "largest_force_eV_per_angstrom": 0.103, "relaxation_settled": true, "thickest_mixed_layer_angstrom": 0.0, "contact_atoms": 59, "contact_atoms_over_3.6_angstrom_from_the_semiconductors": 36, "structure_from_the_learned_potential": {"lattice_angstrom": [[4.336, 6.132, 0.0], [-8.672, 6.132, 0.0], [4.407, -2.162, 41.486]], "species": ["Ge", "Ge", "Ge", "Ge", "Ge", "Ge", "Ge", "Ge", "Ge", "Hf", "Hf", "Hf", "Hf", "Hf", "Hf", "Ge", "Ge", "Ge", "Sb", "Ga", "Ga", "Sb", "Ga", "Sb", "Sb", "Ga", "Ga", "Sb", "Sb", "Ga", "Sb", "Ga", "Sb", "Sb", "Ga", "Ga", "Ga", "Sb", "Ga", "Sb", "Ga", "Sb", "Sb", "Sb", "Sb", "Ga", "Ga", "Ga", "Sb", "Sb", "Sb", "Ga", "Ga", "Ga", "Sb", "Sb", "Sb", "Ga", "Ga", "Ga", "Sb", "Sb", "Sb", "Ga", "Ga", "Ga", "Sb", "Sb", "Sb", "Ga", "Ga", "Ga", "Sb", "Sb", "Sb", "Ga", "Ga", "Ga", "Sb", "Ga", "Ga", "Sb", "Ga", "Sb", "Ga", "Sb", "Ga", "Sb", "Sb", "Ga", "Sb", "Ga", "Sb", "Ga", "Ga", "Sb", "Ge", "Ge", "Hf", "Hf", "Hf", "Hf", "Hf", "Hf", "Ge", "Ge", "Ge", "Ge", "Ge", "Ge", "Ge", "Ge", "Ge", "Hf", "Hf", "Hf", "Hf", "Hf", "Hf", "Ge", "Ge", "Ge", "Ge", "Ge", "Ge", "Ge", "Ge", "Ge", "Ge", "Ge", "Ge", "Hf", "Hf", "Hf", "Hf", "Hf", "Hf"], "cartesian_positions_angstrom": [[-2.62, 10.01, -19.158], [-2.051, 5.009, -18.724], [0.411, 7.867, -18.789], [2.929, 6.078, -18.739], [1.179, 2.726, -18.594], [-4.817, 6.942, -18.607], [-4.08, 11.056, -17.438], [-1.221, 9.038, -17.275], [-0.464, 3.881, -17.175], [-0.849, 6.476, -16.654], [-3.04, 3.403, -16.645], [-3.746, 8.563, -16.626], [-5.96, 5.422, -16.51], [-0.122, 1.278, -16.477], [2.101, 4.449, -16.447], [-3.399, 5.986, -16.227], [1.644, 7.018, -16.034], [-6.246, 7.996, -15.974], [-4.185, 11.106, -14.52], [-2.129, 8.851, -14.408], [-1.66, 2.737, -14.188], [-0.044, 5.153, -14.141], [0.933, 2.658, -14.129], [-4.354, 4.386, -14.068], [-6.545, 7.659, -12.006], [-4.289, 6.143, -11.995], [-4.29, 12.128, -11.966], [-2.177, 7.746, -11.924], [-2.05, 1.533, -11.867], [0.041, 6.303, -11.797], [-4.35, 4.613, -9.786], [-6.516, 9.156, -9.795], [0.032, 4.625, -9.751], [-4.351, 10.685, -9.755], [-2.141, 3.12, -9.751], [-2.178, 9.201, -9.72], [-4.344, 12.256, -7.598], [-6.509, 7.657, -7.6], [-4.338, 6.124, -7.595], [-2.158, 1.555, -7.597], [0.023, 6.137, -7.575], [-2.16, 7.651, -7.577], [-4.336, 4.599, -5.42], [-4.336, 10.731, -5.42], [0.0, 4.599, -5.42], [-2.168, 9.198, -5.42], [-6.504, 9.198, -5.42], [-2.168, 3.066, -5.42], [-2.168, 7.665, -3.252], [-6.504, 7.665, -3.252], [-2.168, 1.533, -3.252], [-4.336, 6.132, -3.252], [-4.336, 12.264, -3.252], [0.0, 6.132, -3.252], [-4.336, 4.599, -1.084], [-4.336, 10.731, -1.084], [0.0, 4.599, -1.084], [-2.168, 9.198, -1.084], [-6.504, 9.198, -1.084], [-2.168, 3.066, -1.084], [-2.168, 7.665, 1.084], [-6.504, 7.665, 1.084], [-2.168, 1.533, 1.084], [-4.336, 6.132, 1.084], [4.336, 6.132, 1.084], [0.0, 6.132, 1.084], [-4.336, 4.599, 3.252], [-4.336, 10.731, 3.252], [0.0, 4.599, 3.252], [-2.168, 9.198, 3.252], [-6.504, 9.198, 3.252], [-2.168, 3.066, 3.252], [-2.168, 7.665, 5.42], [-6.504, 7.665, 5.42], [-2.168, 1.533, 5.42], [-4.336, 6.132, 5.42], [4.336, 6.132, 5.42], [0.0, 6.132, 5.42], [-0.011, 4.543, 7.533], [-6.481, 9.198, 7.556], [-2.217, 3.076, 7.566], [-4.324, 10.73, 7.579], [-2.141, 9.228, 7.589], [-4.334, 4.665, 7.707], [-0.021, 6.114, 9.636], [2.128, 7.642, 9.683], [4.315, 6.155, 9.711], [-6.524, 7.672, 9.724], [-2.182, 7.668, 9.771], [-4.362, 6.115, 10.026], [-0.312, 4.57, 11.797], [-6.453, 9.262, 11.812], [-4.453, 11.068, 12.036], [-2.308, 2.671, 12.089], [-1.178, 8.446, 12.112], [-4.311, 5.379, 12.683], [-7.318, 7.43, 13.494], [0.691, 6.332, 13.928], [0.318, 8.921, 14.252], [-6.82, 4.903, 14.293], [-1.859, 5.792, 14.27], [3.252, 6.81, 14.346], [-4.852, 7.764, 14.415], [1.058, 3.768, 14.405], [-2.277, 8.387, 14.763], [-5.051, 10.389, 14.976], [-1.478, 3.255, 14.994], [-5.808, 6.297, 16.394], [-3.144, 4.439, 16.348], [-0.632, 7.248, 16.395], [0.15, 2.09, 16.455], [1.984, 5.423, 16.505], [-3.628, 9.361, 16.71], [-3.248, 6.851, 17.426], [-1.133, 9.854, 17.415], [-6.161, 8.918, 17.451], [-4.034, 11.9, 17.439], [-0.473, 4.708, 17.403], [1.812, 7.959, 17.4], [-2.202, 8.364, 19.623], [-4.377, 5.31, 19.586], [-5.094, 10.411, 19.625], [-7.246, 7.338, 19.595], [0.681, 6.318, 19.558], [-1.478, 3.268, 19.57], [-1.838, 5.81, 19.611], [0.319, 8.89, 19.595], [-4.728, 7.847, 19.626], [-2.556, 10.925, 19.647], [1.044, 3.772, 19.608], [3.225, 6.837, 19.591], [-0.763, 7.367, 21.78], [-2.956, 4.281, 21.78], [-3.719, 9.275, 21.827], [-5.732, 6.424, 21.823], [2.135, 5.302, 21.779], [-0.028, 2.224, 21.766]]}, "structure_relaxed_in_r2scan": {"lattice_angstrom": [[4.336, 6.132, 0.0], [-8.672, 6.132, 0.0], [4.392, -2.163, 41.553]], "species": ["Ge", "Ge", "Ge", "Ge", "Ge", "Ge", "Ge", "Ge", "Ge", "Hf", "Hf", "Hf", "Hf", "Hf", "Hf", "Ge", "Ge", "Ge", "Sb", "Ga", "Ga", "Sb", "Ga", "Sb", "Sb", "Ga", "Ga", "Sb", "Sb", "Ga", "Sb", "Ga", "Sb", "Sb", "Ga", "Ga", "Ga", "Sb", "Ga", "Sb", "Ga", "Sb", "Sb", "Sb", "Sb", "Ga", "Ga", "Ga", "Sb", "Sb", "Sb", "Ga", "Ga", "Ga", "Sb", "Sb", "Sb", "Ga", "Ga", "Ga", "Sb", "Sb", "Sb", "Ga", "Ga", "Ga", "Sb", "Sb", "Sb", "Ga", "Ga", "Ga", "Sb", "Sb", "Sb", "Ga", "Ga", "Ga", "Sb", "Ga", "Ga", "Sb", "Ga", "Sb", "Ga", "Sb", "Ga", "Sb", "Sb", "Ga", "Sb", "Ga", "Sb", "Ga", "Ga", "Sb", "Ge", "Ge", "Hf", "Hf", "Hf", "Hf", "Hf", "Hf", "Ge", "Ge", "Ge", "Ge", "Ge", "Ge", "Ge", "Ge", "Ge", "Hf", "Hf", "Hf", "Hf", "Hf", "Hf", "Ge", "Ge", "Ge", "Ge", "Ge", "Ge", "Ge", "Ge", "Ge", "Ge", "Ge", "Ge", "Hf", "Hf", "Hf", "Hf", "Hf", "Hf"], "cartesian_positions_angstrom": [[-2.597, 10.023, -19.196], [-2.022, 5.015, -18.753], [0.421, 7.873, -18.82], [2.944, 6.085, -18.753], [1.204, 2.74, -18.584], [-4.796, 6.965, -18.669], [-4.063, 11.062, -17.483], [-1.212, 9.056, -17.35], [-0.458, 3.896, -17.185], [-0.837, 6.506, -16.657], [-3.043, 3.407, -16.636], [-3.727, 8.574, -16.594], [-5.934, 5.46, -16.535], [-0.174, 1.276, -16.463], [2.104, 4.524, -16.419], [-3.378, 5.987, -16.235], [1.585, 7.06, -15.765], [-6.269, 8.038, -16.166], [-4.09, 11.096, -14.53], [-2.168, 8.792, -14.303], [-1.649, 2.698, -14.141], [-0.028, 5.18, -14.137], [0.958, 2.664, -14.205], [-4.379, 4.365, -14.057], [-6.552, 7.69, -12.035], [-4.347, 6.112, -11.997], [-4.267, 12.13, -11.945], [-2.224, 7.689, -11.859], [-2.059, 1.508, -11.823], [0.024, 6.288, -11.765], [-4.366, 4.605, -9.785], [-6.528, 9.157, -9.798], [0.024, 4.622, -9.723], [-4.357, 10.68, -9.743], [-2.148, 3.122, -9.734], [-2.19, 9.191, -9.696], [-4.351, 12.261, -7.599], [-6.513, 7.659, -7.604], [-4.346, 6.118, -7.6], [-2.165, 1.558, -7.589], [0.018, 6.141, -7.566], [-2.168, 7.644, -7.563], [-4.336, 4.599, -5.42], [-4.336, 10.731, -5.42], [0.0, 4.599, -5.42], [-2.168, 9.198, -5.42], [-6.504, 9.198, -5.42], [-2.168, 3.066, -5.42], [-2.168, 7.665, -3.252], [-6.504, 7.665, -3.252], [-2.168, 1.533, -3.252], [-4.336, 6.132, -3.252], [-4.336, 12.264, -3.252], [0.0, 6.132, -3.252], [-4.336, 4.599, -1.084], [-4.336, 10.731, -1.084], [0.0, 4.599, -1.084], [-2.168, 9.198, -1.084], [-6.504, 9.198, -1.084], [-2.168, 3.066, -1.084], [-2.168, 7.665, 1.084], [-6.504, 7.665, 1.084], [-2.168, 1.533, 1.084], [-4.336, 6.132, 1.084], [4.336, 6.132, 1.084], [0.0, 6.132, 1.084], [-4.336, 4.599, 3.252], [-4.336, 10.731, 3.252], [0.0, 4.599, 3.252], [-2.168, 9.198, 3.252], [-6.504, 9.198, 3.252], [-2.168, 3.066, 3.252], [-2.168, 7.665, 5.42], [-6.504, 7.665, 5.42], [-2.168, 1.533, 5.42], [-4.336, 6.132, 5.42], [4.336, 6.132, 5.42], [0.0, 6.132, 5.42], [-0.022, 4.52, 7.512], [-6.48, 9.197, 7.558], [-2.235, 3.073, 7.554], [-4.326, 10.736, 7.573], [-2.146, 9.236, 7.574], [-4.344, 4.672, 7.696], [-0.055, 6.064, 9.611], [2.095, 7.584, 9.617], [4.318, 6.152, 9.711], [-6.527, 7.69, 9.733], [-2.17, 7.672, 9.74], [-4.353, 6.136, 10.016], [-0.372, 4.543, 11.786], [-6.559, 9.327, 11.78], [-4.497, 11.062, 12.04], [-2.402, 2.643, 11.975], [-1.101, 8.431, 12.036], [-4.236, 5.412, 12.672], [-7.314, 7.45, 13.45], [0.726, 6.373, 13.96], [0.307, 8.96, 14.209], [-6.765, 4.929, 14.252], [-1.822, 5.826, 14.29], [3.285, 6.804, 14.336], [-4.845, 7.73, 14.44], [1.073, 3.801, 14.39], [-2.261, 8.405, 14.895], [-5.014, 10.379, 15.026], [-1.469, 3.259, 14.987], [-5.808, 6.297, 16.417], [-3.131, 4.449, 16.328], [-0.63, 7.288, 16.465], [0.168, 2.094, 16.44], [2.03, 5.41, 16.539], [-3.623, 9.376, 16.812], [-3.249, 6.861, 17.439], [-1.123, 9.877, 17.458], [-6.148, 8.921, 17.47], [-4.005, 11.904, 17.468], [-0.47, 4.676, 17.398], [1.85, 7.998, 17.384], [-2.193, 8.377, 19.652], [-4.37, 5.315, 19.638], [-5.078, 10.417, 19.665], [-7.238, 7.339, 19.636], [0.689, 6.315, 19.588], [-1.461, 3.274, 19.612], [-1.826, 5.82, 19.614], [0.333, 8.887, 19.613], [-4.723, 7.841, 19.643], [-2.543, 10.934, 19.685], [1.047, 3.78, 19.628], [3.221, 6.841, 19.596], [-0.742, 7.389, 21.794], [-2.952, 4.275, 21.817], [-3.717, 9.248, 21.869], [-5.706, 6.449, 21.868], [2.146, 5.327, 21.812], [-0.023, 2.218, 21.802]]}}, {"contact_face": "(010)", "contact_strains_percent": [0.2, -6.5], "area_angstrom2": 79.8, "formula": "Ga39Ge36Hf24Sb39", "electron_barrier_eV": 0.38, "hole_barrier_eV": 0.15, "interface_energy_J_per_m2": 0.6, "k_mesh": [4, 4, 1], "largest_force_eV_per_angstrom": 0.035, "relaxation_settled": true, "thickest_mixed_layer_angstrom": 0.0, "contact_atoms": 60, "contact_atoms_over_3.6_angstrom_from_the_semiconductors": 36, "structure_from_the_learned_potential": {"lattice_angstrom": [[4.336, 6.132, 0.0], [-8.672, 6.132, 0.0], [-5.431, 1.521, 41.657]], "species": ["Ge", "Ge", "Ge", "Ge", "Ge", "Ge", "Ge", "Ge", "Ge", "Ge", "Hf", "Hf", "Hf", "Hf", "Hf", "Hf", "Ge", "Ge", "Sb", "Ga", "Sb", "Ga", "Sb", "Ga", "Ga", "Sb", "Ga", "Sb", "Sb", "Ga", "Sb", "Ga", "Sb", "Sb", "Ga", "Ga", "Sb", "Sb", "Sb", "Ga", "Ga", "Ga", "Sb", "Sb", "Sb", "Ga", "Ga", "Ga", "Sb", "Sb", "Sb", "Ga", "Ga", "Ga", "Sb", "Sb", "Sb", "Ga", "Ga", "Ga", "Sb", "Sb", "Sb", "Ga", "Ga", "Ga", "Sb", "Sb", "Sb", "Ga", "Ga", "Ga", "Sb", "Ga", "Sb", "Sb", "Ga", "Ga", "Ga", "Ga", "Sb", "Ga", "Sb", "Sb", "Ga", "Sb", "Sb", "Ga", "Sb", "Ga", "Ga", "Sb", "Ga", "Sb", "Ga", "Sb", "Ge", "Ge", "Hf", "Hf", "Hf", "Hf", "Hf", "Hf", "Ge", "Ge", "Ge", "Ge", "Ge", "Ge", "Ge", "Ge", "Ge", "Ge", "Hf", "Hf", "Hf", "Hf", "Hf", "Hf", "Ge", "Ge", "Ge", "Ge", "Ge", "Ge", "Ge", "Ge", "Ge", "Ge", "Ge", "Ge", "Hf", "Hf", "Hf", "Hf", "Hf", "Hf"], "cartesian_positions_angstrom": [[-4.401, 10.628, -16.752], [-6.553, 7.587, -16.715], [1.25, 6.407, -16.628], [-0.664, 3.651, -16.579], [-1.375, 8.683, -16.544], [-3.739, 5.359, -16.53], [-1.93, 1.988, -15.323], [-2.51, 6.984, -15.069], [-7.625, 6.017, -14.986], [-5.547, 9.176, -14.84], [-2.939, 9.588, -14.492], [2.798, 5.634, -14.454], [-5.106, 6.575, -14.424], [0.559, 2.427, -14.326], [-2.168, 4.426, -14.275], [0.007, 7.527, -14.258], [-4.763, 4.004, -13.856], [0.404, 4.953, -13.55], [-1.947, 1.946, -12.343], [-4.25, 11.916, -12.205], [-2.226, 8.269, -11.995], [-3.776, 5.813, -12.002], [-6.529, 7.481, -11.97], [-1.19, 5.788, -11.881], [-6.468, 9.166, -9.877], [-0.022, 4.603, -9.804], [-2.112, 2.952, -9.783], [-4.386, 10.798, -9.746], [-4.222, 4.606, -9.694], [-2.15, 9.392, -9.631], [-6.519, 7.688, -7.624], [-0.008, 6.105, -7.607], [-2.144, 7.69, -7.598], [2.157, 7.633, -7.58], [-4.319, 6.181, -7.567], [4.326, 6.148, -7.563], [-4.336, 4.599, -5.42], [-4.336, 10.731, -5.42], [0.0, 4.599, -5.42], [-2.168, 9.198, -5.42], [-6.504, 9.198, -5.42], [-2.168, 3.066, -5.42], [-2.168, 7.665, -3.252], [-6.504, 7.665, -3.252], [-2.168, 1.533, -3.252], [-4.336, 6.132, -3.252], [-4.336, 12.264, -3.252], [0.0, 6.132, -3.252], [-4.336, 4.599, -1.084], [-4.336, 10.731, -1.084], [0.0, 4.599, -1.084], [-2.168, 9.198, -1.084], [-6.504, 9.198, -1.084], [-2.168, 3.066, -1.084], [-2.168, 7.665, 1.084], [-6.504, 7.665, 1.084], [-2.168, 1.533, 1.084], [-4.336, 6.132, 1.084], [4.336, 6.132, 1.084], [0.0, 6.132, 1.084], [-4.336, 4.599, 3.252], [-4.336, 10.731, 3.252], [0.0, 4.599, 3.252], [-2.168, 9.198, 3.252], [-6.504, 9.198, 3.252], [-2.168, 3.066, 3.252], [-2.168, 7.665, 5.42], [-6.504, 7.665, 5.42], [-2.168, 1.533, 5.42], [-4.336, 6.132, 5.42], [4.336, 6.132, 5.42], [0.0, 6.132, 5.42], [-4.334, 10.711, 7.576], [-2.151, 9.201, 7.583], [-0.009, 4.586, 7.59], [-4.334, 4.621, 7.596], [-2.182, 3.063, 7.597], [-6.511, 9.182, 7.608], [4.313, 6.127, 9.721], [-4.318, 6.186, 9.75], [2.148, 7.62, 9.748], [-0.018, 6.094, 9.774], [-2.144, 7.691, 9.764], [-6.531, 7.67, 9.802], [-2.16, 9.385, 11.8], [-4.227, 4.589, 11.861], [-4.401, 10.779, 11.912], [-2.116, 2.933, 11.952], [-0.034, 4.591, 11.975], [-6.484, 9.148, 12.051], [-1.195, 5.775, 14.058], [-6.53, 7.455, 14.142], [-3.787, 5.799, 14.166], [-2.234, 8.258, 14.164], [-4.255, 11.889, 14.373], [-1.954, 1.93, 14.51], [0.392, 4.942, 15.74], [-4.776, 3.996, 15.999], [-0.003, 7.519, 16.425], [-2.182, 4.414, 16.445], [0.552, 2.412, 16.496], [-5.114, 6.557, 16.601], [2.79, 5.619, 16.625], [-2.944, 9.574, 16.664], [-5.553, 9.16, 17.006], [-7.633, 6.002, 17.153], [-2.518, 6.969, 17.235], [-1.941, 1.974, 17.486], [-3.747, 5.346, 18.701], [-1.384, 8.671, 18.714], [-0.674, 3.641, 18.74], [1.24, 6.395, 18.795], [-6.565, 7.576, 18.881], [-4.411, 10.617, 18.919], [-3.268, 2.921, 19.773], [-0.466, 0.946, 19.736], [-6.211, 5.006, 19.724], [-1.223, 6.057, 19.745], [1.765, 3.962, 19.752], [-3.991, 8.023, 19.674], [-2.216, 4.484, 21.891], [0.65, 2.452, 21.89], [-5.12, 6.533, 21.862], [-0.066, 7.554, 21.897], [2.828, 5.512, 21.891], [-2.946, 9.595, 21.854], [-4.758, 3.98, 21.933], [-1.862, 1.934, 21.972], [-7.648, 6.027, 21.928], [-2.603, 7.052, 21.932], [0.303, 4.998, 21.959], [-5.473, 9.077, 21.93], [-3.654, 5.497, 24.073], [-0.734, 3.429, 24.154], [-6.643, 7.592, 24.083], [-1.549, 8.612, 24.09], [1.375, 6.537, 24.1], [-4.351, 10.588, 24.052]]}, "structure_relaxed_in_r2scan": {"lattice_angstrom": [[4.336, 6.132, 0.0], [-8.672, 6.132, 0.0], [-5.438, 1.502, 41.707]], "species": ["Ge", "Ge", "Ge", "Ge", "Ge", "Ge", "Ge", "Ge", "Ge", "Ge", "Hf", "Hf", "Hf", "Hf", "Hf", "Hf", "Ge", "Ge", "Sb", "Ga", "Sb", "Ga", "Sb", "Ga", "Ga", "Sb", "Ga", "Sb", "Sb", "Ga", "Sb", "Ga", "Sb", "Sb", "Ga", "Ga", "Sb", "Sb", "Sb", "Ga", "Ga", "Ga", "Sb", "Sb", "Sb", "Ga", "Ga", "Ga", "Sb", "Sb", "Sb", "Ga", "Ga", "Ga", "Sb", "Sb", "Sb", "Ga", "Ga", "Ga", "Sb", "Sb", "Sb", "Ga", "Ga", "Ga", "Sb", "Sb", "Sb", "Ga", "Ga", "Ga", "Sb", "Ga", "Sb", "Sb", "Ga", "Ga", "Ga", "Ga", "Sb", "Ga", "Sb", "Sb", "Ga", "Sb", "Sb", "Ga", "Sb", "Ga", "Ga", "Sb", "Ga", "Sb", "Ga", "Sb", "Ge", "Ge", "Hf", "Hf", "Hf", "Hf", "Hf", "Hf", "Ge", "Ge", "Ge", "Ge", "Ge", "Ge", "Ge", "Ge", "Ge", "Ge", "Hf", "Hf", "Hf", "Hf", "Hf", "Hf", "Ge", "Ge", "Ge", "Ge", "Ge", "Ge", "Ge", "Ge", "Ge", "Ge", "Ge", "Ge", "Hf", "Hf", "Hf", "Hf", "Hf", "Hf"], "cartesian_positions_angstrom": [[-4.389, 10.68, -16.836], [-6.537, 7.614, -16.83], [1.232, 6.415, -16.584], [-0.658, 3.717, -16.586], [-1.372, 8.725, -16.548], [-3.737, 5.391, -16.528], [-1.917, 2.017, -15.354], [-2.482, 7.013, -15.07], [-7.605, 6.083, -15.069], [-5.515, 9.229, -14.97], [-2.924, 9.652, -14.479], [2.845, 5.672, -14.422], [-5.095, 6.653, -14.411], [0.601, 2.493, -14.376], [-2.154, 4.446, -14.242], [0.02, 7.6, -14.197], [-4.749, 4.078, -13.842], [0.458, 4.988, -13.562], [-1.834, 1.917, -12.374], [-4.204, 11.806, -12.114], [-2.263, 8.255, -12.004], [-3.747, 5.789, -12.025], [-6.63, 7.55, -11.999], [-1.186, 5.771, -11.9], [-6.511, 9.139, -9.847], [-0.031, 4.614, -9.78], [-2.088, 2.922, -9.789], [-4.413, 10.744, -9.683], [-4.226, 4.572, -9.726], [-2.165, 9.364, -9.62], [-6.525, 7.668, -7.615], [-0.016, 6.12, -7.588], [-2.154, 7.682, -7.58], [2.157, 7.631, -7.567], [-4.319, 6.153, -7.585], [4.318, 6.139, -7.547], [-4.336, 4.599, -5.42], [-4.336, 10.731, -5.42], [0.0, 4.599, -5.42], [-2.168, 9.198, -5.42], [-6.504, 9.198, -5.42], [-2.168, 3.066, -5.42], [-2.168, 7.665, -3.252], [-6.504, 7.665, -3.252], [-2.168, 1.533, -3.252], [-4.336, 6.132, -3.252], [-4.336, 12.264, -3.252], [0.0, 6.132, -3.252], [-4.336, 4.599, -1.084], [-4.336, 10.731, -1.084], [0.0, 4.599, -1.084], [-2.168, 9.198, -1.084], [-6.504, 9.198, -1.084], [-2.168, 3.066, -1.084], [-2.168, 7.665, 1.084], [-6.504, 7.665, 1.084], [-2.168, 1.533, 1.084], [-4.336, 6.132, 1.084], [4.336, 6.132, 1.084], [0.0, 6.132, 1.084], [-4.336, 4.599, 3.252], [-4.336, 10.731, 3.252], [0.0, 4.599, 3.252], [-2.168, 9.198, 3.252], [-6.504, 9.198, 3.252], [-2.168, 3.066, 3.252], [-2.168, 7.665, 5.42], [-6.504, 7.665, 5.42], [-2.168, 1.533, 5.42], [-4.336, 6.132, 5.42], [4.336, 6.132, 5.42], [0.0, 6.132, 5.42], [-4.343, 10.699, 7.554], [-2.155, 9.203, 7.572], [-0.004, 4.581, 7.586], [-4.335, 4.622, 7.597], [-2.185, 3.064, 7.594], [-6.512, 9.163, 7.612], [4.308, 6.104, 9.686], [-4.315, 6.161, 9.766], [2.152, 7.612, 9.728], [-0.022, 6.105, 9.75], [-2.15, 7.684, 9.736], [-6.539, 7.64, 9.797], [-2.164, 9.36, 11.777], [-4.226, 4.563, 11.888], [-4.421, 10.725, 11.837], [-2.09, 2.907, 11.948], [-0.039, 4.604, 11.947], [-6.523, 9.127, 12.017], [-1.202, 5.755, 14.064], [-6.642, 7.529, 14.161], [-3.762, 5.782, 14.19], [-2.253, 8.25, 14.161], [-4.217, 11.786, 14.269], [-1.848, 1.894, 14.531], [0.444, 4.965, 15.72], [-4.767, 4.052, 15.985], [0.007, 7.58, 16.356], [-2.169, 4.418, 16.399], [0.586, 2.468, 16.535], [-5.115, 6.621, 16.577], [2.829, 5.645, 16.575], [-2.939, 9.626, 16.64], [-5.528, 9.201, 17.129], [-7.625, 6.056, 17.232], [-2.499, 6.986, 17.224], [-1.934, 1.988, 17.511], [-3.754, 5.36, 18.68], [-1.39, 8.695, 18.711], [-0.678, 3.682, 18.745], [1.213, 6.387, 18.742], [-6.559, 7.589, 18.986], [-4.403, 10.648, 18.997], [-3.274, 2.933, 19.776], [-0.461, 0.959, 19.75], [-6.216, 5.032, 19.737], [-1.239, 6.094, 19.762], [1.768, 3.985, 19.748], [-3.978, 8.04, 19.683], [-2.234, 4.511, 21.913], [0.647, 2.463, 21.907], [-5.12, 6.555, 21.896], [-0.068, 7.571, 21.912], [2.83, 5.535, 21.919], [-2.956, 9.612, 21.882], [-4.765, 3.989, 21.942], [-1.866, 1.957, 21.98], [-7.655, 6.042, 21.96], [-2.597, 7.073, 21.958], [0.292, 5.013, 21.968], [-5.488, 9.105, 21.943], [-3.654, 5.51, 24.115], [-0.722, 3.447, 24.176], [-6.655, 7.632, 24.1], [-1.544, 8.625, 24.116], [1.365, 6.555, 24.129], [-4.361, 10.592, 24.088]]}}], "notes_on_the_results": {"notes": ["the search could add or remove atoms at the chemical potentials given, as if from a reservoir, and the interface energy includes what that gained; had the two crystals been their only source, with pure elements left over, the same cells would give 1.07 J/m², or less if those elements reacted in turn", "the calculated gap is 0.2 to 0.4 eV narrower than the measured one"]}, "run_times": ["structure search with the learned potential PET-MAD, 3 runs (137 to 145 atoms): 643 to 989 s each on 16 vCPUs (AMD EPYC, Intel Xeon).", "r²SCAN relaxation in our DFT code, 2 runs (137 to 138 atoms): 398 to 496 s each on 16 vCPUs (Intel Xeon).", "r²SCAN single point in our DFT code (137 atoms): 1,078 s on 60 vCPUs (AMD EPYC).", "r²SCAN single point in our DFT code (138 atoms): 718 s on 60 vCPUs (Intel Xeon)."]}